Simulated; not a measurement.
{"formula": "LaYO2(O2)", "space_group": "Cm", "property": "surface energy and band edges", "of": {"face": "(0 1 0)", "termination": "LaYO4, with LaYO4 at 1.99 Å beneath it as cut"}, "method": {"name": "r²SCAN on a slab, with HSE06 for the band edges that are marked so", "program": "dft", "known_error": "In our tests on ten faces, ionisation energies were on average 0.4 eV off in HSE06 and 0.8 in r²SCAN, and up to 1.1 and 1.7 too low (MgO), and seven faces' affinities 0.3 and 0.4 eV off on average, and up to 0.9 and 1.2; the surface energy is untested."}, "notes": ["The band edges are the crystal's own, and leave out the face's states in the gap.", "The cut breaks 9.4 La–O (2.36 to 2.62 Å) and 9.4 Y–O (2.32 to 2.50 Å) bonds per nm², for the two new faces together.", "The slab is bare and stoichiometric. A learned potential (PET-OMat) chose its cut and starting positions, from which r²SCAN relaxed it, with its middle held. A reconstruction may have been missed.", "The remaining notes are on the crystal's structure and ground state.", "The gap in r²SCAN is typically 20 to 30% too narrow, by our tests."], "caution": "Some of these results are doubtful; see the notes after them.", "values": {"surface_energy_J_per_m2": 1.13, "ionisation_energy_eV": 4.7, "electron_affinity_eV": 0.6, "ionisation_energy_hse06_eV": 5.46, "electron_affinity_hse06_eV": -0.06, "gap_at_face_eV": 3.28, "filled_surface_states_above_valence_top_eV": 0.64, "empty_surface_states_below_conduction_bottom_eV": 0.19, "tensile_surface_stress_averaged_over_directions_N_per_m": 1.3, "outer_atoms_move_out_from_slab_middle_A": {"La": 0.02, "Y": -0.3, "O": {"least": -0.15, "greatest": 0.05}}}, "structure": {"cell": {"a": 6.66, "b": 3.981, "c": 6.462, "beta": 98.01}, "sites": [["La", "2a", 0, 0, 0], ["Y", "2a", 0.398, 0, 0.4614], ["O", "2a", 0.0522, 0, 0.387], ["O", "2a", 0.3546, 0, 0.1062], ["O", "2a", 0.624, 0, 0.7869], ["O", "2a", 0.7826, 0, 0.6462]], "relaxed_in": "r²SCAN", "starting_structure": "a calculated one from the Alexandria database", "slab": {"atoms": 54, "thickness_A": 17.9, "surface_cell": {"a": 6.46, "b": 6.66, "gamma": 82.0}}}, "ground_state": {"method": "r²SCAN", "program": "dft", "energy_above_hull_meV_per_atom": 28, "magnetic_order": "none"}, "notes_on_the_results": {"notes": ["The lowest of the face's empty states lies only 0.78 eV under the vacuum level, and so may reach well outside the face."]}, "run_times": {"this_property": ["The learned potential PET-OMat, first guess at the structure, which DFT may not use (6 atoms): 12 s on 4 vCPUs (Intel Xeon).", "The learned potential PET-OMat, screening and relaxations of candidate slabs, 6 runs (at most 128 atoms): from 28 s (1 face) to 2.3 min (12 faces) on 16 vCPUs, summing to 7.4 min.", "r²SCAN single point, 13 runs: from 22 s (42 atoms, 18 k-points, cell with vacuum) to 11 min (84 atoms, 63 k-points, cell with vacuum) on 16 vCPUs, summing to 46 min.", "r²SCAN single point, 9 runs: from 5 s (6 atoms, 144 k-points) to 93 s (36 atoms, 16 k-points, cell with vacuum) on 4 vCPUs, summing to 3.9 min.", "r²SCAN relaxation in a fixed cell (36 atoms, 9 k-points, cell with vacuum, 6 steps): 2.4 min on 4 vCPUs (Intel Xeon Platinum 8375C).", "r²SCAN relaxation in a fixed cell (54 atoms, 9 k-points, cell with vacuum, 6 steps): 40 s on 16 vCPUs (AMD EPYC).", "r²SCAN single point with band energies (54 atoms, 16 k-points, bands at 20 k-points, cell with vacuum): 83 s on 16 vCPUs (AMD EPYC).", "r²SCAN single point with band energies, 2 runs (6 atoms, bands at 1 k-point): 6 s (64 k-points) and 11 s (108 k-points) on 4 vCPUs (AMD EPYC).", "HSE06 single point with band energies (6 atoms, 64 k-points, bands at 7 k-points): 17 s on 16 vCPUs (AMD EPYC).", "HSE06 single point (36 atoms, 4 k-points, cell with vacuum): 7.2 min on 16 vCPUs (AMD EPYC).", "Together these used 17 vCPU-hours.", "These runs were for 8 cuts of its faces together."]}}